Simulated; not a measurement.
{"formula": "SrNb3S6", "space_group": "P6_3/mcm", "property": "optical response and colour of a metal", "method": {"name": "r²SCAN", "program": "dft", "known_error": "In our tests on 21 metals, its reflectance near 633 nm missed the measured one by 4 percentage points in the median, but by 19 to 28 in copper, TiN and AuAl₂, and in an earlier test by 38 in VN."}, "notes": ["The spectrum is that of independent particles, without local fields or spin–orbit coupling. The free electrons' damping isn't calculated, but taken as 0.1 eV. The transitions between bands are smeared by 0.1 eV, and their lifetimes, which would smooth peaks and dips, are left out.", "A reflectance is a flat surface's at normal incidence, and the colour is that of its mirror reflection in daylight. They and ε are means over polarisations. The film is free-standing and has that mean ε, and the sunlight is AM1.5G. The sphere is far smaller than the wavelength, and a value for a range is a mean over photon energy. The dip is the lowest clear local minimum from 390 to 750 nm, and its place is only rough.", "The lowest plasmon is taken as the first energy at which ε₁ rises through zero with an ε₂ under 2, or under 5 if that zero is sharp. The strongest peak of energy loss can lie far higher."], "values": {"unscreened_plasma_energy_of_free_electrons_eV": 2.0, "least_unscreened_plasma_energy_over_polarisations_eV": 0.64, "polarisation_of_plasmon_and_onset": "across c", "lowest_plasmon_eV": 0.76, "interband_onset_eV": null, "width_of_clear_window_above_plasmon_eV": 1.13, "reflectance_percent": {"450 nm": 38, "550 nm": 34, "633 nm": 32, "650 nm": 31}, "permittivity_at_633_nm": {"ε1": 13, "ε2": 2.5}, "dip_in_reflectance": {"wavelength_nm": 390, "reflectance_percent": 34}, "interband_ε2": {"0.5 eV": 0.24, "0.75 eV": 0.0, "1 eV": 0.0, "1.25 eV": 0.0, "1.5 eV": 0.03, "2 eV": 3.2, "3 eV": 8.5, "5 eV": 10}, "colour_CIELAB": {"L*": 65, "a*": -1, "b*": -5, "C*": 6}, "sunlight_absorbed_by_an_opaque_piece_percent": 71, "daylight_through_a_10_nm_film_percent": 46, "width_of_hyperbolic_range_eV": 0.36, "absorption_of_a_small_sphere_in_water_um2_per_um3": {"400 to 700 nm": 6.8, "700 to 1350 nm": 0.44}, "mean_interband_ε2_from_800_to_2500_nm": 0.02}, "structure": {"cell": {"a": 5.846, "c": 15.067}, "sites": [["Sr", "2b", 0, 0, 0], ["Nb", "2a", 0, 0, 0.25], ["Nb", "4c", "1/3", "2/3", 0.25], ["S", "12k", 0.336, 0, 0.1473]], "relaxed_in": "r²SCAN", "starting_structure": "a guess, made by putting other elements into another crystal's structure, and relaxing or resizing it with learned potentials"}, "ground_state": {"method": "r²SCAN", "program": "dft", "energy_above_hull_meV_per_atom": 0, "magnetic_order": "none"}, "notes_on_the_results": {"notes": ["The free electrons' plasma energy is 2.00 eV (2.4 across c and 0.6 along c). The plasmon is given for light polarised across c, where the crystal conducts best. With the transitions between bands, the lowest plasmon lies at 0.76 eV, where that polarisation's ε₁ rises through zero and ε₂, with the free electrons' part, is 1.3. By axis, the lowest plasmons are: 0.76 eV across c and none under 8 eV (a zero at 0.25 eV is too damped) along c.", "Up to 8 eV, the mean ε₂ of the transitions between bands has local peaks of 13 at 2.6 eV, 10 at 5.0 eV and 10 at 6.2 eV. For light polarised across c, the ε₂ of the transitions between bands is already over 1 at 0.3 eV, the lowest energy that is looked at, so no onset is given. But it falls under 1 higher up. Counting only energies below 5 eV, it stays there longest from 0.32 eV, and that stretch ends at 1.89 eV. It stays under 1 from the plasmon up to 1.89 eV, which is a clear window of 1.13 eV.", "At 633 nm, by axis, ε is 17 + 2.8i across c and 6.7 + 1.9i along c. Depending on the polarisation, it reflects 37% across c and 21% along c, a contrast of 16 points.", "Between 0.5 and 5 eV, a small sphere of it in water absorbs with its most prominent peak at 3.52 eV, where its cross-section for each volume is 44 μm² per μm³ and ε is −1.3 + 4.9i for the polarisation that absorbs most. The sphere's plasmon needs ε₁ near −3.5 and a small ε₂.", "From 0.34 eV to 0.70 eV the crystal is hyperbolic: ε₁ is negative for one polarisation and positive for another, and in both larger in size than ε₂. The loss matters least at 0.46 eV, where ε is −18 + 6.0i across c and 4.3 + 0.84i along c. Its lower end is set by the positive ε₁, and just beyond it ε is 2.3 + 2.4i along c. Its upper end is set by the negative ε₁, and just beyond it ε is −1.5 + 1.6i across c."]}, "run_times": {"this_property": ["r²SCAN single point with independent-particle optics (20 atoms, 192 k-points, 251 bands, k·p interpolation between the k-points): 4.8 min on 4 vCPUs (AMD EPYC)."]}}